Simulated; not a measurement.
{"formula": "IrPdZnGa", "space_group": "P4mm", "property": "relaxed structure and formation energy", "method": {"name": "r²SCAN", "program": "our DFT code", "known_error": "On alloys and other crystals with few anions or none in our tests, it missed measured formation enthalpies by 0.05 eV per atom and volumes by 1.5% on average. Its competing phases and elements may have used any of our builds. Put on one zero, their energies agreed within 0.13 meV per atom in nine of ten, but about one magnetic run in fifty ended in another state."}, "notes": ["A learned potential took the relaxation's first steps, and DFT finished it. No distortion of lower symmetry was looked for, except any that an order of spins or orbitals brings, so the crystal may be unstable against one.", "The values with spin–orbit coupling rest on a further run, with no atom moved. All the others leave it out. In our tests on six compounds, our DFT code and VASP differed by 0.01 eV per atom on average in the coupling's effect on the formation energy.", "The hull is built from a list of measured and predicted phases of these elements, in the same method. Most of those were relaxed by a learned potential and then loosely by DFT, which in a few left the potential's cell as it was.", "In our tests the cohesive energies of 22 transition metals missed by 0.4 eV per atom on average, and a compound carries its elements' errors in proportion.", "The states at the Fermi level are averaged over about 0.1 eV.", "Our list of phases has no other structure of this formula, so none was compared."], "values": {"formation_energy_eV_per_atom": -0.505, "energy_above_hull_meV_per_atom": 24, "cohesive_energy_eV_per_atom": 4.39, "band_gap_eV": 0.0, "states_at_fermi_level_per_eV_per_atom": 0.24, "unenhanced_sommerfeld_coefficient_mJ_per_K2_per_mol_of_atoms": 0.56, "density_g_per_cm3": 12.98, "volume_Å3_per_atom": 13.87, "magnetic_order": "none", "formation_energy_with_spin_orbit_eV_per_atom": -0.49, "band_gap_with_spin_orbit_eV": 0.0, "states_at_fermi_level_with_spin_orbit_per_eV_per_atom": 0.23, "dimensions_of_bonding": 3, "is_polar": true, "nearest_neighbours_Å": {"Ir–Ga": 2.58, "Ir–Zn": 2.64, "Pd–Ga": 2.64}, "neighbours": {"Ir": "4 Ga at 2.58 Å, 4 Zn at 2.64 Å, 2 Pd at 2.95 and 3.07 Å and 4 Ir at 3.04 Å", "Pd": "4 Ga at 2.64 Å, 4 Zn at 2.64 Å, 2 Ir at 2.95 and 3.07 Å and 4 Pd at 3.04 Å", "Zn": "4 Ir at 2.64 Å, 4 Pd at 2.64 Å, 2 Ga at 2.95 and 3.06 Å and 4 Zn at 3.04 Å", "Ga": "4 Ir at 2.58 Å, 4 Pd at 2.64 Å, 2 Zn at 2.95 and 3.06 Å and 4 Ga at 3.04 Å"}, "lowest_mixture_of_other_formulas": [{"formula": "Ir4ZnGa3", "space_group": "P4/mmm", "share_of_atoms": 0.5, "formation_energy_eV_per_atom": -0.448, "structure_is_from": "Alexandria"}, {"formula": "PdZn", "space_group": "P4/mmm", "share_of_atoms": 0.375, "formation_energy_eV_per_atom": -0.596, "structure_is_from": "the Materials Project"}, {"formula": "PdGa", "space_group": "P2_13", "share_of_atoms": 0.125, "formation_energy_eV_per_atom": -0.656, "structure_is_from": "the Materials Project"}], "energy_above_that_mixture_meV_per_atom": 24}, "structure": {"cell": {"a": 3.037, "c": 6.015}, "sites": [["Ir", "1a", 0, 0, 0], ["Pd", "1a", 0, 0, 0.4902], ["Zn", "1b", 0.5, 0.5, 0.7455], ["Ga", "1b", 0.5, 0.5, 0.2363]], "relaxed_in": "r²SCAN", "before_relaxation": {"source": "a calculated one from the Alexandria database", "space_group": "P4mm", "cell": {"a": 3.022, "c": 6.289}, "sites": [["Ir", "1a", 0, 0, 0], ["Pd", "1a", 0, 0, 0.4874], ["Zn", "1b", 0.5, 0.5, 0.746], ["Ga", "1b", 0.5, 0.5, 0.2345]]}}, "notes_on_the_results": {"notes": ["The formation energy is relative to fcc Ir, fcc Pd (ferromagnetic in r²SCAN, unlike the real metal; the moments lower that metal by about 10 meV per Pd atom), hcp Zn and α-Ga.", "No lower state came from starting with parallel spins."]}, "run_times": {"relaxation_and_ground_state": ["The learned potential PET-MAD, first guess at the structure, which DFT may not use (4 atoms): 11 s on 4 vCPUs (AMD EPYC).", "Our DFT code, r²SCAN single point, 4 runs (4 atoms): from 7 s (192 k-points, spin-polarised) to 10 s (512 k-points, spin-polarised, light settings) on 4 vCPUs (AMD EPYC), summing to 33 s.", "Our DFT code, r²SCAN relaxation (4 atoms, 648 k-points, 5 steps): 12 s on 4 vCPUs (AMD EPYC).", "Our DFT code, r²SCAN relaxation (4 atoms, 3,872 k-points, 6 steps): 15 s on 16 vCPUs (AMD EPYC).", "Our DFT code, r²SCAN single point with band energies (4 atoms, 810 k-points, bands at 337 k-points): 18 s on 4 vCPUs (AMD EPYC).", "Our DFT code, r²SCAN single point with density of states (4 atoms, 2,744 k-points): 26 s on 4 vCPUs (AMD EPYC).", "Our DFT code, r²SCAN+SOC single point with density of states (4 atoms, 2,744 k-points): 20 s on 16 vCPUs (AMD EPYC).", "Together these used 16 vCPU-minutes."]}}